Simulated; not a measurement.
{"property": "migration barrier of a dopant or an impurity", "host": "HfSiO4", "host_structure": "zircon-type", "guest": "Cl", "defect": "interstitial Cl", "charge": -1, "unpaired_electrons": 0, "choice_of_charge": "A rough first look in r²SCAN tried the charges +1 and −1. This one was taken as the lowest of those over part of the gap. It needn't be the stable one at a given Fermi level.", "definition": "The highest point of the lowest path that was found on which the guest can travel without end in at least one direction, counted from the defect's lowest form (a form is a relaxed local minimum), at a fixed charge and spin. As for diffusion in equilibrium, the path needn't pass through that form, though a guest that starts there has to get out of it first. The guest may take a host atom's site while that atom stays beside it (within 3.3 Å for the lowest form, unless the path has a lower one, and about 4.7 Å on the way, or 0.3 Å more in the larger cell). It leaves out the energy to form the defect, and any trapping at others.", "method": "Plane-wave PAW DFT in our DFT code, on the host's r²SCAN lattice, with the supercell fixed and all atoms free. Forms were relaxed from many starts and joined by climbing-image elastic bands, in r²SCAN at 420 eV, in 96 sites with one mean-value k-point. The search then went on from its low forms and hops in 324 sites with the Γ point. In all it took 145 relaxations and 98 bands in r²SCAN. r²SCAN's barrier is from single points on the deciding structures, at 520 eV with one mean-value k-point. HSE06's adds to each of those the change from r²SCAN to HSE06 in the 96-site cell, where both relaxed the forms and the bands. HSE06 had no search of its own. The barrier has no spin polarisation. Single points at 420 eV, with the searches' k-points, then tested the lowest form and the highest saddle against r²SCAN's triplet and, if that lay under 2.5 eV above, against a start with opposite spins. Warnings about magnetism can come from those. A charged cell has a uniform background, and no correction, which would nearly cancel in a barrier. There is no zero-point, thermal, spin–orbit or added dispersion term.", "known_errors": "Against measured barriers of interstitials, r²SCAN missed 13 in covalent semiconductors, mostly silicon, by 0.11 eV on average (at worst 0.75 too low); 5 of H, Li and He in TiO₂, SnO₂ and In₂O₃ by 0.42 eV on average (at worst 1.15 too low); and 10 loosely measured ones, most in nitrides, by 0.43 eV on average (at worst 1.15 too low). HSE06 did about as well. None was of a halogen or in HfO₂, ZrO₂ or Al₂O₃, and a measured barrier can include trapping or be along a harder direction. The search can miss a lower form or path. A second one, with other random starts and twice the effort, moved 3 of 97 barriers by over 0.1 eV. VASP, on the same structures, came within 0.02 eV of 18 r²SCAN barriers of closed-shell defects in hosts with a gap, on average, and 0.11 at worst.", "doubts": ["Some of these results are doubtful; see the notes after them."], "migration_barrier_eV": {"r2SCAN": 0.08, "HSE06": 0.1}, "r2SCAN_barrier_is_for_travel": "along [0 0 1]", "directions": {"about": "These are r²SCAN's as relaxed, and those by extent count from form A. Directions and planes are in the conventional cell, and stand for their equivalents, which together may span more dimensions than one path does. All but the lowest had a lighter search, and so are upper bounds.", "r2SCAN_barriers_by_extent_of_travel_eV": {"along [0 0 1]": 0.08, "in all three dimensions": 0.25}}, "path": {"about": "Structures and energies here are r²SCAN's as relaxed, before the final single points, and energies count from form A. A letter stands for all of a form's copies by symmetry, and a hop may be taken either way. Up to five of the lowest forms are listed, with those on the path. Other atoms than those named may lie well off their sites.", "forms": {"A": {"r2SCAN_energy_eV": 0.0, "is": "Cl between the sites. Nearest to the guest are 1 Si at 2.25 Å, 5 O at 2.35 to 2.59 Å, 2 Hf at 2.48 to 2.54 Å and 1 Si at 2.78 Å."}, "B": {"r2SCAN_energy_eV": 0.02, "is": "Cl between the sites, with a displaced O atom 2.5 Å from it. Nearest to the guest are 1 Si at 2.11 Å, 1 Hf at 2.43 Å and 6 O at 2.45 to 2.62 Å."}, "C": {"r2SCAN_energy_eV": 0.06, "is": "Cl 0.6 Å from a site of O, with a displaced O atom 2.6 Å from it. Nearest to the guest are 1 Si at 2.20 Å, 2 Hf at 2.41 to 2.55 Å and 8 O at 2.60 to 2.75 Å."}, "D": {"r2SCAN_energy_eV": 0.15, "is": "Cl 0.7 Å from a site of O, with a displaced O atom 2.6 Å from it. Nearest to the guest are 1 Si at 2.25 Å, 2 Hf at 2.40 to 2.51 Å and 8 O at 2.58 to 2.75 Å."}, "E": {"r2SCAN_energy_eV": 0.24, "is": "Cl 0.5 Å from a site of O, with a displaced O atom 2.6 Å from it. Nearest to the guest are 1 Si at 2.13 Å, 2 Hf at 2.42 to 2.60 Å and 2 O at 2.63 to 2.64 Å."}}, "hops": [{"hop": 1, "between": ["A", "A"], "largest_moves": "Cl by 0.7 Å", "r2SCAN_energies_along_it_eV": [0.0, 0.04, 0.08, 0.04, 0.0], "is_the_highest": true}, {"hop": 2, "between": ["A", "A"], "largest_moves": "Cl by 1.2 Å", "r2SCAN_energies_along_it_eV": [0.0, 0.06, 0.07, 0.06, 0.0]}], "a_sequence_of_hops_that_repeats": [1, 2], "at_the_highest_saddle": "Nearest to the guest are 1 Si at 2.21 Å, 4 O at 2.41 to 2.44 Å, 3 Hf at 2.57 to 2.75 Å and 2 O at 2.74 Å."}, "r2SCAN_as_relaxed_by_sites_in_the_supercell_eV": {"96": 0.09, "324": 0.08, "96, for the larger cell's form and saddle": 0.09}, "structures": {"about": "The cells are the host's r²SCAN ones. The atoms are those within 4.5 Å of the guest, in Å from it, as r²SCAN relaxed them. The saddle needn't lie beside the lowest form.", "space_group": "I4_1/amd (141)", "conventional_cell_ang": [[6.582, 0.0, 0.0], [0.0, 6.582, 0.0], [0.0, 0.0, 5.971]], "supercell_ang": [[-9.872, 9.872, 8.957], [9.872, -9.872, 8.957], [9.872, 9.872, -8.957]], "lowest_form": ["Cl 0.00 0.00 0.00", "Si -1.42 -1.74 0.21", "O -2.01 -0.71 -0.99", "O -0.08 2.26 0.85", "O 2.40 -0.54 -0.20", "O -0.22 -2.04 1.40", "Hf -1.40 1.62 -1.27", "Hf 1.93 1.64 0.25", "O 0.73 1.81 -1.70", "Si -1.31 1.72 1.74", "O 1.92 0.38 2.14", "O 0.74 -1.64 -2.30", "Si 2.01 -1.70 -1.26", "O -2.51 1.60 0.64", "O -1.26 0.43 2.76", "Hf 1.95 -1.73 1.73", "O -1.30 -2.97 -0.85", "O -2.59 -1.72 1.35", "O -1.32 0.38 -3.14", "O 1.91 -2.92 -0.18", "Hf -1.43 -1.73 -2.74", "Si 1.94 1.65 -2.75", "Hf -1.35 -1.71 3.20", "O 3.16 1.64 -1.68", "O -1.42 3.71 -0.89", "O 0.73 -1.69 3.64", "Si 1.96 1.59 3.22", "O 2.08 2.83 2.18", "O -3.45 1.63 -1.68", "O 2.01 3.71 -0.16", "O 1.93 0.40 -3.80", "O -1.51 2.85 2.91", "O 3.17 -1.79 -2.39", "O 4.03 1.61 0.65", "O -1.39 2.81 -3.19"], "highest_saddle": ["Cl 0.00 0.00 0.00", "Si 1.57 1.57 0.00", "O 2.03 0.45 1.21", "O 0.45 2.03 -1.21", "O 0.27 -2.37 -0.53", "O -2.37 0.27 0.53", "Hf -1.82 -1.82 0.00", "O -0.59 -1.88 1.91", "O -1.88 -0.59 -1.92", "Hf 1.51 -1.76 1.48", "Hf -1.76 1.51 -1.48", "Si -1.89 1.47 1.51", "Si 1.47 -1.89 -1.51", "O -0.60 1.42 2.53", "O 1.42 -0.60 -2.53", "O 2.67 -1.75 -0.41", "O -1.75 2.67 0.41", "O 1.49 2.77 1.10", "O 2.77 1.49 -1.10", "Hf 1.56 1.52 2.97", "Hf 1.52 1.56 -2.97", "O 1.47 -0.57 3.39", "O -0.57 1.47 -3.39", "Si -1.80 -1.83 2.99", "Si -1.83 -1.80 -2.99", "O -1.89 -3.02 -1.93", "O -3.02 -1.89 1.93", "O -1.84 -3.89 0.40", "O -3.89 -1.84 -0.40", "O 1.57 -3.88 1.12", "O -3.88 1.57 -1.12", "O -3.03 1.63 2.65", "O 1.63 -3.03 -2.65", "O 3.58 -1.82 1.91", "O -1.82 3.58 -1.91", "O -1.81 -0.59 4.05", "O -0.59 -1.81 -4.05"]}, "notes_on_the_results": {"doubts": ["In r²SCAN a form with the displaced host atom further from the guest, or the host further rearranged, lies up to 0.6 eV below the lowest compact form. It isn't the zero here, so the barrier may be too low by that much, or the defect may break up before it travels."]}, "warnings_in_any_run_including_those_set_aside": {"cutoff_below_recommended": "The cutoff of 420 eV is below the recommended 500 eV.", "changed_orbitals": "An atom's p, d or f electrons moved to other orbitals or atoms between two SCF runs.", "neb_end_point": "The last end point is at least 0.047 eV higher than another geometry on the same side of the energy maximum, so the barrier from this end point is underestimated.", "lost_moment": "An atom or the cell lost its initial magnetic moment."}, "run_times": ["a first look at one charge, with several r²SCAN relaxations side by side, in our DFT code (97 atoms): 269 s on 16 vCPUs (AMD EPYC).", "a stretch of the search, which is many r²SCAN relaxations and elastic bands, in our DFT code, 3 runs (97 to 325 atoms): 3,176 to 6,241 s each on 16 vCPUs (AMD EPYC).", "r²SCAN single point, in our DFT code, 2 runs (97 atoms): 23 to 28 s each on 16 vCPUs (AMD EPYC).", "r²SCAN single point, at the higher cutoff and on the finer mesh, in our DFT code, 7 runs (325 atoms): 138 to 173 s each on 16 vCPUs (AMD EPYC).", "relaxations in r²SCAN and then in HSE06, in our DFT code, 3 runs (97 atoms): 100 to 106 s each on 16 vCPUs (AMD EPYC).", "elastic bands in r²SCAN and then in HSE06, with their ends' relaxations, in our DFT code, 4 runs (97 atoms): 314 to 444 s each on 16 vCPUs (AMD EPYC).", "HSE06 single point, in our DFT code (97 atoms): 85 s on 16 vCPUs (AMD EPYC).", "r²SCAN single points that test a closed shell against spin-polarised states, in our DFT code, 3 runs (97 to 325 atoms): 68 to 340 s each on 16 vCPUs (AMD EPYC)."]}